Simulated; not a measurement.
{"formula": "In2O3", "space_group": "Ia-3", "property": "a dopant's or impurity's charge states, levels and formation energy", "of": {"defect": "Si on In's site", "site": ["In", "8a", 0, 0, 0]}, "series": ["Guests on In's site in In2O3 (Ia-3)", "Si on In's site in different crystals"], "results": {"r²SCAN": {"method": {"name": "r²SCAN supercell at one k-point, searched from several starting structures in PBEsol, corrected for its size, and set against HSE06's band edges, with the energies of the states that are stable or nearly so from a larger supercell of 160 atoms", "program": "VASP 6.6.1 for the supercells and the alignment of the band edges, and our DFT code for the host's permittivities, gap in HSE06 and competing phases, with our own scripts for the search, the relaxations and the size correction", "known_error": "As it's run here, 16 levels of single donors were 0.12 eV from measured ones on average, or 39% of their mean depth. It gave no value for 4 more, which may be the harder ones. The tests of the method as it's run here weren't blind: the calculation, and our rules for which values count, were refined after results on those cases had been seen, though nothing was fitted to them. With earlier builds and no larger supercell, a blind test missed our pass mark on 20 donors, whose depths were 0.15 eV from measured ones on average (75% of the mean depth). Formation energies were checked only for 8 interstitial 3d metals in Si, and were 0.43 eV (16%) from measured ones on average, and mostly too low.", "formation_energies": "They are VASP's, all raised by 0.12 eV, which is our DFT code's difference from it on single points at a charge of +1, each with its own elements. That is because VASP's PAW files here are lighter."}, "values": {"host_band_gap_in_HSE06_eV": 2.6, "stable_charges": [1, 0], "further_charges_may_be_stable": true, "transition_levels": [{"charges": "+1/0", "rests_on": "a hydrogen-like model with r²SCAN's band mass", "above_valence_band_eV": 2.58, "below_conduction_band_eV": 0.03, "kind": "shallow donor"}], "formation_energy_with_fermi_level_at_valence_band_top_eV": {"+1": -1.24, "0": 1.34}, "formation_energy_with_fermi_level_in_mid_gap_eV": 0.06, "growth_for_these_energies": {"favours_the_defect": "most", "chemical_potentials_from_elements_at_0_K_eV": {"Si": -3.03, "In": -0.02}, "in_equilibrium_with": ["solid InO from Alexandria", "solid In₂Si₂O₇ from the Materials Project"]}}, "bader_charges": {"method": "Bader's partition of r²SCAN's density in our DFT code, on VASP's structures and spins, in units of e. They are usually much smaller than formal charges.", "by_the_cell's_charge": {"+1": {"guest": 3.27, "atom_that_it_replaces": 1.96, "nearest_neighbours": [{"element": "O", "count": 6, "mean_charge": -1.42, "in_the_perfect_crystal": -1.3}]}}}, "second_code": {"method": "Our DFT code repeated the stable states in r²SCAN as single points on VASP's structures and spins, with its own PAW files and its own energies of the elements. It then searched each for a lower electronic state, with the spin free and the atoms held. The structures, the band edges, any change in a larger supercell and any hydrogen-like estimate are taken from the first calculation, so those aren't checked.", "formation_energy_from_the_elements_in_mid_gap": {"VASP_eV": -3.08, "dft_eV": -2.95, "difference_as_percent": 4.1}, "search_by_charge": {"+1": "It found no state more than 0.05 eV lower."}}}, "HSE06": {"method": {"name": "HSE06 supercell at one k-point, with the atoms relaxed from where r²SCAN left them after a search in PBEsol, and corrected for its size, with r²SCAN's changes of energy in a larger supercell of 160 atoms", "program": "Our DFT code, after the semilocal runs in VASP 6.6.1, with our own scripts for the search, the relaxations and the size correction", "known_error": "As it's run here, 19 levels of single donors were 0.10 eV from measured ones on average, or 32% of their mean depth. It gave no value for 1 more, which may be the harder ones. The tests of the method as it's run here weren't blind: the calculation, and our rules for which values count, were refined after results on those cases had been seen, though nothing was fitted to them. With an earlier build of VASP, no larger supercell and the atoms held, a blind test missed our pass mark on 20 donors, whose depths were 0.13 eV from measured ones on average (59% of the mean depth)."}, "values": {"host_band_gap_eV": 2.61, "stable_charges": [1, 0], "further_charges_may_be_stable": true, "transition_levels": [{"charges": "+1/0", "rests_on": "a hydrogen-like model with r²SCAN's band mass", "above_valence_band_eV": 2.58, "below_conduction_band_eV": 0.03, "kind": "shallow donor"}]}}, "DD-RSH-CAM": {"method": {"name": "DD-RSH-CAM supercell at one k-point, with the atoms relaxed from where r²SCAN left them after a search in PBEsol, and corrected for its size, with r²SCAN's changes of energy in a larger supercell of 160 atoms", "program": "Our DFT code, after the semilocal runs in VASP 6.6.1, with our own scripts for the search, the relaxations and the size correction", "known_error": "As it's run here, 20 levels of single donors were 0.15 eV from measured ones on average, or 50% of their mean depth, and mostly too deep. The tests of the method as it's run here weren't blind: the calculation, and our rules for which values count, were refined after results on those cases had been seen, though nothing was fitted to them. With an earlier build of VASP, no larger supercell and the atoms held, a blind test missed our pass mark on 17 donors, whose depths were 0.19 eV from measured ones on average (79% of the mean depth)."}, "values": {"host_band_gap_eV": 3.68, "stable_charges": [1, 0], "further_charges_may_be_stable": true, "transition_levels": [{"charges": "+1/0", "rests_on": "a hydrogen-like model with r²SCAN's band mass", "above_valence_band_eV": 3.65, "below_conduction_band_eV": 0.03, "kind": "shallow donor"}]}}}, "agreement": "The functionals r²SCAN, HSE06 and DD-RSH-CAM agree that this defect can turn positive (a donor level), and that it is stable at a charge of +1 and 0. A level counts here however deep it is, and needn't dope the crystal. Further charges may be stable in each. The one level that can be compared is (+1/0): r²SCAN, HSE06 and DD-RSH-CAM make it shallow by the same hydrogen-like model, and differ by under 1% of the gap. These results aren't independent: the hybrids start from r²SCAN's structures and spins, or from each other's, and try no other charge, and r²SCAN takes HSE06's band edges.", "formation_energy_from_the_elements_in_mid_gap": {"about": "The guest comes from its element at 0 K, and any atom that it replaces returns to its own, so no compound limits their chemical potentials. The Fermi level is in the middle of HSE06's gap, and each method has its own lowest charge there. The elements have r²SCAN's structures and magnetic orders in each method, but for weak moments and moves worth under 0.05 eV, and any change that r²SCAN found in a larger supercell is added in each. Unless it's noted otherwise, the r²SCAN and rev-vdW-DF2 values are VASP's, shifted by our DFT code's difference from it on single points in r²SCAN. The HSE06 value comes from the same code and supercells as its levels, with no dispersion forces. The rev-vdW-DF2 value comes from single points in VASP on r²SCAN's structures and spins, at each charge within 0.5 eV of the lowest in r²SCAN. HSE06's and rev-vdW-DF2's formation energies haven't been checked against measurements.", "r²SCAN": {"program": "VASP, shifted towards our DFT code", "charge": 1, "energy_eV": -2.95}, "HSE06": {"program": "our DFT code", "charge": 1, "energy_eV": -3.11, "by_charge_with_fermi_level_at_valence_band_top_eV": {"+1": -4.41}}, "rev-vdW-DF2": {"program": "VASP, shifted towards our DFT code", "charge": 1, "energy_eV": -3.43}, "agreement": {"on_the_sign": "they agree", "spread_eV": 0.48, "spread_as_percent_of_the_mean_size": 15}}, "explaining_quantities": {"about": "These are for the first supercell, and the charges that came out stable, except those whose energy is only an estimate. Each functional relaxes from the last one's structure, and stops once it's predicted to gain under 8 meV more (16 in r²SCAN, after its first step), so distances may be a few hundredths of an Å off its own minimum, or still the last one's. One k-point can split bonds that should be equal, by as much as 6% for a soft centre in a narrow gap, and so a splitting of that size doesn't show a real distortion. A guest's move off its site may be false too. Orbitals are Kohn–Sham ones at the supercell's one k-point, which misses the band edges, and count from that functional's own valence-band top with no correction for the cell's charge, so they aren't transition levels. The nearest atoms needn't all be bonded.", "host_band_edges_on_r²SCAN's_structure_with_the_mean_potentials_aligned": {"r²SCAN": {"valence_band_top_eV": 0.0, "conduction_band_bottom_eV": 1.66}, "HSE06": {"valence_band_top_eV": -0.75, "conduction_band_bottom_eV": 1.85}}, "host_static_permittivity_in_r²SCAN_principal_values": [10.5, 10.5, 10.5], "r²SCAN": {"moments_and_shares": "within VASP's atomic spheres", "nearest_atoms_of_the_replaced_atom_Å": {"O": [2.18, 2.18, 2.18, 2.18, 2.18, 2.18]}, "by_charge": {"+1": {"nearest_atoms_Å": {"O": [1.86, 1.86, 1.86, 1.86, 1.86, 1.86]}, "guest_off_its_site_Å": 0.0, "largest_move_of_a_host_atom_Å": 0.35, "the_cell's_moment_μB": 0, "highest_filled_orbital": {"eV": -0.04, "percent_on_the_guest": 0}, "lowest_empty_orbital": {"eV": 2.44, "percent_on_the_guest": 1}}}}, "HSE06": {"moments_and_shares": "Hirshfeld's and Voronoi's, in our DFT code", "nearest_atoms_of_the_replaced_atom_Å": {"O": [2.18, 2.18, 2.18, 2.18, 2.18, 2.18]}, "by_charge": {"+1": {"nearest_atoms_Å": {"O": [1.86, 1.86, 1.86, 1.87, 1.87, 1.87]}, "guest_off_its_site_Å": 0.0, "largest_move_of_a_host_atom_Å": 0.35, "the_cell's_moment_μB": 0, "highest_filled_orbital": {"eV": -0.06, "percent_on_the_guest": 0}, "lowest_empty_orbital": {"eV": 3.39, "percent_on_the_guest": 1}}}}, "DD-RSH-CAM": {"moments_and_shares": "Hirshfeld's and Voronoi's, in our DFT code", "nearest_atoms_of_the_replaced_atom_Å": {"O": [2.18, 2.18, 2.18, 2.18, 2.18, 2.18]}, "by_charge": {"+1": {"nearest_atoms_Å": {"O": [1.86, 1.86, 1.86, 1.86, 1.86, 1.86]}, "guest_off_its_site_Å": 0.0, "largest_move_of_a_host_atom_Å": 0.35, "the_cell's_moment_μB": 0, "highest_filled_orbital": {"eV": -0.04, "percent_on_the_guest": 0}, "lowest_empty_orbital": {"eV": 4.49, "percent_on_the_guest": 1}}}}}, "structure": {"host": {"relaxed_in": "r²SCAN", "relaxed_by": "our DFT code", "cell": {"a": 10.157}, "sites": [["In", "8a", 0, 0, 0], ["In", "24d", 0.2839, 0, 0.25], ["O", "48e", 0.0954, 0.1401, 0.6322]], "starting_structure": "a measured one from the Crystallography Open Database"}, "defect_in_r²SCAN": {"supercell_vectors_Å": [[0.0, 0.0, -10.157], [0.0, 10.157, 0.0], [10.157, 0.0, 0.0]], "the_16_nearest_atoms_from_the_guest_by_charge_Å": {"+1": [["O", 1.21, -0.72, 1.22], ["O", -0.72, 1.22, 1.21], ["O", 1.22, 1.21, -0.72], ["O", -1.21, 0.72, -1.22], ["O", -1.22, -1.21, 0.72], ["O", 0.72, -1.22, -1.21], ["In", -2.49, 2.14, 0.04], ["In", -0.04, 2.49, -2.14], ["In", 2.14, 0.04, -2.49], ["In", -2.14, -0.04, 2.49], ["In", 2.49, -2.14, -0.04], ["In", 0.04, -2.49, 2.14], ["In", -2.86, -0.04, -2.51], ["In", 2.51, 2.86, 0.04], ["In", -2.51, -2.86, -0.04], ["In", 0.04, 2.51, 2.86]]}}}, "notes": {"on all the methods": ["Charges from +1 to −1 were calculated, in a supercell of 80 atoms whose images lie 10.2 Å apart. There, at one mean-value k-point, away from Γ, VASP relaxed 26 defect structures with PBEsol, and then, with r²SCAN, the best at each charge that the defect held. A relaxation stops, often at its first step in the second functional, once it is predicted to gain under 4 meV more in the first or 8 meV in the second (16 after its first step), and that gain is counted. One that runs out of steps may have up to 50 meV left. The size correction (after Kumagai and Oba) uses a static permittivity of 10.5. Of the structures in PBEsol, 4 began from random distortions on the reported site, at a charge of +1. Where PBEsol left other forms near the best there, the lowest few were relaxed in r²SCAN too. That stage found no clearly lower state that is counted. Each of two sites of In had its own search through the charges. The numbers here are for the site In1, on which the defect costs least in r²SCAN, to within 0.05 eV, at a charge of +1.", "At a charge of +1, it has 6 O at 1.86 Å, where In had 6 O at 2.18 Å.", "At a charge of −1 the extra electrons spread widely from each of the search's usual starting structures that settled in PBEsol, whose conduction band lies too low. So three distorted starting structures were relaxed again at a k-point where that band lies 1.64 eV higher. None gave a settled structure with those electrons localised in the gap. A DX centre isn't ruled out.", "The levels on the other site are only for information, and are from r²SCAN's energies in the first supercell, counted from HSE06's valence-band top. On In2 it costs 0.38 eV more in mid-gap, and has (+1/0) shallow, about 0.026 eV from the conduction-band bottom by a hydrogen-like model.", "Only the nearest neighbours are listed, so longer bonds may be left out.", "An element's sites are numbered in the order in which the structure lists them.", "Every value leaves out spin–orbit coupling, which in r²SCAN hardly changes the host's gap.", "The host was relaxed with its symmetry kept. On a coarser k-mesh that both codes took, VASP's gap with the supercell's PAW files differs from our DFT code's in HSE06 by +0.003 eV (+0.1%), and in DD-RSH-CAM by −0.003 eV (−0.1%).", "DD-RSH-CAM's share of exact exchange comes from the electronic permittivity in r²SCAN, and wasn't made self-consistent. Fitted to the screening in the random-phase approximation on r²SCAN's bands, its inverse range is 1.40 Å⁻¹.", "The search can still miss a lower structure. In 91 settled defects of a random sample, twelve further random starting structures at each charge that they held lowered the least energy at some Fermi level by over 0.1 eV in 11, in r²SCAN's first supercell. The median of those falls was 0.4 eV (17% of the gap), and the largest 1.9 eV. Counting unstable charges too, 27 of 424 states fell by over 0.1 eV. This record's values include no such further random structures.", "To scale any error here, 0.1 eV is 3.8% of this crystal's gap in HSE06. The tests and other runs of ours that the methods' notes cite mostly used earlier builds of the programs."], "on r²SCAN": ["Aligned by the mean electrostatic potential, HSE06's valence-band top lies 0.75 eV below r²SCAN's, and its conduction-band bottom 0.19 eV above r²SCAN's, whose gap is 1.66 eV with the supercell's settings. Unless it is said below, a deep level stays put while those edges move, so its depth changes by that edge's shift.", "With r²SCAN, VASP also relaxed the states that are stable or nearly so in a larger supercell, of 160 atoms whose images lie 14.4 Å apart, and corrected them likewise. That changed their energies by −0.06 eV at +1. The results include those changes, while the structures are the first cell's. Any other charge takes the change of the nearest one that was repeated. Counting from the valence-band top, the first cell alone gave (+1/0) shallow, about 0.026 eV from the conduction-band bottom by a hydrogen-like model.", "The level (+1/0) is shallow: no deeper state of its electron was found by a search that began in PBEsol, and a hydrogen-like model with a calculated band mass of 0.21 free-electron masses binds it by roughly 0.026 eV.", "O₂ is taken as no richer than at 1000 K and 1 bar, and all else is at 0 K. With the Fermi level less than 1.24 eV above the valence-band top its energy is below zero, so it would form until it had pushed the Fermi level back.", "HSE06 often makes so wide a gap too narrow, by a few tenths of an eV or, in the widest, by over 2 eV, so levels may lie further from one edge or both than is given, and one just inside the true gap may be missed. The edges' error also passes into the formation energies of charged states, and of those with a shallow or localised carrier.", "The chemical potentials rest on energies at 0 K in r²SCAN, by our DFT code, of the elements, the host and any competing phases, each relaxed within its symmetry and searched for lower magnetic states in small cells. Those phases were picked from lists of known and predicted crystals by earlier calculations and learned potentials' estimates, so one may have been missed. Unmeasured cells that seem to be only the host with a little of the guest weren't counted.", "The potentials depend on a compound of which our lists have no measured structure. If it isn't really so stable, the defect would usually cost less."], "on HSE06": ["Our DFT code then relaxed the perfect cell and two of the defect's structures in HSE06, on the same lattice. The perfect cell's atoms hardly moved. The valence-band top and the gap of 2.61 eV are HSE06's by our DFT code for the crystal's own cell, whose atoms were relaxed likewise, but on a k-mesh and with its symmetry kept. That hardly changed the gap.", "At each structure's end our DFT code searched for a lower electronic state, with the net spin free. The atoms were held in that search, so it can miss a state that is lower only once they have moved. For the states that count it found none more than 0.03 eV lower.", "With r²SCAN, VASP also relaxed the states that are stable or nearly so in a larger supercell, of 160 atoms whose images lie 14.4 Å apart, and corrected them likewise. That changed their energies by −0.06 eV at +1. HSE06 wasn't run in that cell, and its energies at those charges are given the same changes. Any other charge takes the change of the nearest one that was repeated.", "As the Fermi level rises through the gap, the defect's charge goes from +1 to 0. (+1/0) is shallow: no deeper state of its electron was found, and a hydrogen-like model with a calculated band mass of 0.21 free-electron masses binds it by roughly 0.026 eV. No negative state was found to be stable in the gap.", "Counting from the valence-band top, the study from r²SCAN's energies, in the same gap, has (+1/0) shallow, about 0.026 eV from the conduction-band bottom by a hydrogen-like model.", "In HSE06 some of the charge is in a band at a charge of 0, so that state is left out.", "The defect's own relaxation in HSE06 gained 0.01 eV at +1.", "These further numbers aren't settled. A state at a charge of 0 isn't counted, since some of the charge is in a band. If it is counted, then by HSE06's own states, at +1 and 0, (+1/0) lies 0.54 eV inside the conduction band. The energy of so spread an electron depends on the cell. At its one k-point, the perfect crystal's lowest empty level lies 0.93 eV above the conduction-band bottom, and the electron gains up to 0.12 eV by exchange with itself.", "A shallow level's depth isn't the hybrid's own, since the model takes the mass and permittivity that the study in r²SCAN used. HSE06 often makes so wide a gap too narrow, by a few tenths of an eV or, in the widest, by over 2 eV, so levels may lie further from one edge or both than is given, and one just inside the true gap may be missed."], "on DD-RSH-CAM": ["Our DFT code then relaxed the perfect cell and two of the defect's structures in DD-RSH-CAM, on the same lattice. The perfect cell's atoms moved by up to 0.01 Å, which gained 0.03 eV, and the defect's structures were given the same moves beforehand. The valence-band top and the gap of 3.68 eV are DD-RSH-CAM's by our DFT code for the crystal's own cell, whose atoms were relaxed likewise, but on a k-mesh and with its symmetry kept. That hardly changed the gap. DD-RSH-CAM's share of exact exchange falls from 100% at short range to 23% at long range, which is the inverse of the crystal's electronic permittivity, and is half way between at 0.3 Å.", "At each structure's end our DFT code searched for a lower electronic state, with the net spin free. The atoms were held in that search, so it can miss a state that is lower only once they have moved. For the states that count it found none more than 0.03 eV lower.", "With r²SCAN, VASP also relaxed the states that are stable or nearly so in a larger supercell, of 160 atoms whose images lie 14.4 Å apart, and corrected them likewise. That changed their energies by −0.06 eV at +1. DD-RSH-CAM wasn't run in that cell, and its energies at those charges are given the same changes. Any other charge takes the change of the nearest one that was repeated.", "As the Fermi level rises through the gap, the defect's charge goes from +1 to 0. (+1/0) is shallow: no deeper state of its electron was found, and a hydrogen-like model with a calculated band mass of 0.21 free-electron masses binds it by roughly 0.026 eV. No negative state was found to be stable in the gap.", "Counting from the valence-band top, the study from r²SCAN's energies, in HSE06's gap of 2.6 eV, has (+1/0) shallow, about 0.026 eV from the conduction-band bottom by a hydrogen-like model.", "In DD-RSH-CAM some of the charge is in a band at a charge of 0, so that state is left out.", "The defect's own relaxation in DD-RSH-CAM gained 0.02 eV at +1.", "These further numbers aren't settled. A state at a charge of 0 isn't counted, since some of the charge is in a band. If it is counted, then by DD-RSH-CAM's own states, at +1 and 0, (+1/0) lies 0.28 eV inside the conduction band. The energy of so spread an electron depends on the cell. At its one k-point, the perfect crystal's lowest empty level lies 0.96 eV above the conduction-band bottom, and the electron gains up to 0.41 eV by exchange with itself.", "A shallow level's depth isn't the hybrid's own, since the model takes the mass and permittivity that the study in r²SCAN used. In our tests on oxides of Zn, Cd or main-group metals, DD-RSH-CAM's gap was usually wider than the measured one, in nine of them by 0.7 eV on average. So this gap may be too wide, and levels may lie nearer one edge or both than is given."]}, "run_times": ["HSE06 single point, with a search for lower states, in our DFT code (80 atoms): 14 s on one H100.", "HSE06 relaxation, with a search for lower states, in our DFT code (80 atoms): 13 s on one H200.", "HSE06 band edges of the host in our DFT code (40 atoms): 54 s on 16 vCPUs (AMD EPYC).", "HSE06 relaxation of the host's own cell in our DFT code (40 atoms): 105 s on 8 vCPUs (AMD EPYC).", "HSE06 band edges of the host in our DFT code (40 atoms): 225 s on 8 vCPUs (Intel Xeon).", "HSE06 relaxation, with a search for lower states, in our DFT code, 2 runs (80 atoms): 351 to 442 s each on 8 vCPUs (AMD EPYC).", "DD-RSH-CAM single point, with a search for lower states, in our DFT code (80 atoms): 454 s on 8 vCPUs (AMD EPYC).", "DD-RSH-CAM relaxation, with a search for lower states, in our DFT code, 3 runs (80 atoms): 398 to 1,149 s each on 8 vCPUs (AMD EPYC).", "DD-RSH-CAM band edges of the host in our DFT code (40 atoms): 102 s on 16 vCPUs (AMD EPYC).", "DD-RSH-CAM relaxation of the host's own cell in our DFT code (40 atoms): 226 s on 8 vCPUs (Intel Xeon).", "DD-RSH-CAM band edges of the host in our DFT code (40 atoms): 318 s on 8 vCPUs (AMD EPYC).", "HSE06 single point of a reference in our DFT code, 2 runs (1 to 2 atoms): 11 to 26 s each on 8 vCPUs (AMD EPYC).", "r²SCAN single point, with a search for lower states, in our DFT code, 2 runs (80 atoms): 42 to 55 s each on 8 vCPUs (AMD EPYC).", "r²SCAN single point of a reference in our DFT code, 2 runs (1 to 2 atoms): 3 to 4 s each on 8 vCPUs (AMD EPYC)."]}